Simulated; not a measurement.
{"material": "amorphous In₅₁Si₂₇Ge₂₂ oxide", "nominal_atomic_percent": {"Ge": 8.01, "In": 18.58, "O": 63.57, "Si": 9.84}, "how_its_cells_were_made": "The learned potential PET-MAD-S 1.6 cooled 6 melts of about 99 atoms (starting temperature 3700 to 4000 K) at 81 to 89 K/ps, with its pressure corrected to DFT's, to 45% of their starting temperature, and then to 300 K in a few ps. VASP, in r²SCAN+rVV10 without spin, then relaxed each glass's atoms and volume at 0 K. Springs kept the hot anions from pairing. So fast a quench leaves more disorder than a real glass has, and the composition may really crystallise or unmix.", "cell": "Number 1 of 6. One cell's values scatter about the glass's.", "atoms_in_the_cell": {"Ge": 8, "In": 18, "O": 63, "Si": 10}, "structure": {"method": "A learned potential's quench, last relaxed in r²SCAN+rVV10 by our DFT code.", "cubic_cell_side_angstrom": 10.807, "positions_angstrom": {"Ge": [[8.57, 5.59, 7.3], [4.74, 8.11, 9.73], [5.88, 6.06, 5.54], [8.97, 10.71, 8.51], [6.33, 2.87, 5.3], [6.85, 6.73, 0.73], [8.82, 0.86, 2.43], [9.61, 6.74, 3.34]], "In": [[10.65, 3.6, 2.89], [9.8, 2.53, 6.44], [9.21, 8.72, 0.06], [1.44, 9.21, 9.52], [3.45, 7.94, 7.03], [0.43, 6.16, 0.44], [6.74, 8.38, 3.31], [6.27, 9.74, 7.06], [6.86, 2.44, 8.5], [4.64, 10.36, 4.51], [9.16, 9.73, 5.24], [0.6, 5.42, 7.6], [3.39, 10.27, 1.33], [3.86, 1.45, 7.1], [4.52, 2.28, 2.98], [1.16, 0.96, 4.0], [7.27, 4.17, 2.51], [6.58, 10.54, 0.41]], "O": [[0.4, 3.31, 7.96], [10.51, 0.48, 6.66], [9.64, 4.65, 6.28], [3.09, 7.93, 9.19], [7.24, 8.51, 1.14], [3.2, 0.49, 3.23], [7.23, 6.41, 6.6], [8.78, 1.62, 8.38], [5.08, 2.89, 9.62], [0.24, 2.7, 4.69], [6.78, 6.34, 2.45], [3.27, 4.95, 0.61], [6.71, 9.93, 4.91], [7.83, 9.91, 9.68], [1.65, 10.7, 0.26], [5.27, 6.84, 10.79], [3.13, 3.41, 7.02], [7.0, 1.76, 10.76], [4.22, 9.78, 6.41], [2.42, 3.11, 9.78], [1.7, 9.46, 7.49], [8.15, 6.83, 10.21], [5.71, 3.68, 7.04], [7.72, 2.35, 6.19], [5.66, 0.77, 7.88], [10.38, 10.17, 9.31], [3.01, 3.62, 3.07], [9.87, 7.32, 1.73], [4.05, 5.12, 8.84], [5.47, 8.11, 8.14], [3.51, 6.24, 2.83], [9.83, 0.08, 1.08], [8.92, 2.59, 2.19], [6.61, 2.42, 3.58], [2.19, 0.66, 5.8], [7.32, 4.85, 0.44], [8.36, 9.75, 7.13], [6.21, 4.59, 4.62], [0.34, 9.08, 5.17], [9.76, 6.61, 8.03], [5.47, 7.52, 4.79], [0.84, 1.72, 2.02], [4.36, 5.83, 6.47], [4.76, 9.65, 10.59], [2.6, 8.12, 4.39], [0.18, 7.88, 10.29], [9.91, 4.72, 10.61], [5.45, 3.51, 1.49], [4.61, 8.92, 2.84], [1.82, 1.08, 8.26], [4.72, 1.15, 1.05], [0.18, 1.91, 10.24], [9.78, 0.33, 3.83], [7.34, 10.77, 2.35], [0.33, 6.6, 4.22], [7.98, 4.55, 8.69], [1.15, 5.04, 2.03], [8.61, 7.92, 4.2], [2.43, 8.4, 1.68], [4.85, 1.76, 5.2], [9.13, 5.05, 3.25], [1.66, 6.91, 6.44], [1.59, 5.55, 9.48]], "Si": [[0.41, 0.9, 0.66], [4.29, 4.44, 7.38], [3.3, 7.84, 2.92], [1.17, 2.4, 9.06], [2.81, 4.92, 2.17], [8.48, 5.18, 10.15], [1.14, 7.7, 5.07], [2.9, 4.66, 9.88], [1.24, 0.11, 6.99], [5.54, 2.43, 0.27]]}}, "density": {"method": "The volume that VASP's r²SCAN+rVV10 gave after the learned potential's quench.", "known_error": "It was 4% from the measured density (root mean square) in 45 oxide glasses and dense films.", "g_per_cm3": 5.18}, "thermal_conductivity": {"method": "Calculated by the harmonic theory of Allen and Feldman, in r²SCAN+rVV10 without spin, by our plane-wave PAW DFT code. That relaxed the cell's atoms again at its volume, to 0.003 eV/Å, and found its force constants by perturbation theory, at 500 eV and Γ. They were interpolated to 4×4×4 wavevectors, with the long-ranged forces of the Born charges. A mode's diffusivity sums its couplings to the others by the heat flux, and we gave that sum's delta function a Gaussian's standard deviation of 1.2 meV, which is four spacings of the lower half of the modes. The modes have Bose–Einstein statistics, and the structure is frozen at every temperature. Anharmonicity, the long free paths of sound waves, any electrons' heat and a film's interfaces are left out.", "known_error": "It usually reads low, and it failed its check on films. For about 55 bulk oxide glasses at room temperature, it gave a median 0.8 of the measured value, and 0.65 to 1.1 for eight in ten. About a quarter of those were measured as diffusivities, which we multiplied by our own heat capacities. For 19 oxide and nitride films the median was 0.8 too, but that range was 0.5 to 1.6, and it predicted the changes between one laboratory's films no better than assuming none. In–Zn and In–Ga–Zn oxides read 0.45 to 0.75, and no oxide of Hf or Zr could be checked. Other temperatures are nearly unchecked, and the cold values can be much lower still, as Si₃N₄'s was at 100 K.", "at_300_k_w_per_m_k": 0.63, "along_x_y_and_z_at_300_k_w_per_m_k": [0.605, 0.575, 0.709], "by_temperature_w_per_m_k": {"100 K": 0.362, "150 K": 0.472, "200 K": 0.545, "250 K": 0.595, "300 K": 0.63, "400 K": 0.674, "500 K": 0.7, "600 K": 0.715}}, "dielectric_response": {"method": "Perturbation theory in r²SCAN+rVV10 by our DFT code, on a shifted 2×2×2 mesh, with the ions' part from the harmonic modes at Γ. One soft mode can dominate that part in a cell.", "known_error": "These weren't themselves checked against measurements. In 356 oxide cells both constants were a median 2% above those of a method in VASP, whose static constant erred by about 25% against measured oxides. That one was 1.6 to 1.8 times too high for five of nine films with much La or Zr, and only 0.4 to 0.6 of the four highest measured constants, those of Nb₂O₅, SrTa₂O₆, LaLuO₃ and a bismuth borate.", "electronic_dielectric_constant": 3.47, "static_dielectric_constant": 10.2, "mean_born_charges_e": {"Ge": 3.36, "In": 3.29, "O": -1.9, "Si": 3.33}}, "run_times": ["r²SCAN+rVV10 relaxation, perturbation theory with a field and Allen–Feldman sums in our DFT code (99 atoms): 558 s on 16 vCPUs (AMD EPYC)."]}